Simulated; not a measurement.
{"formula": "Li3AlN2", "space_group": "Ia-3", "property": "point defect", "of": {"defect": "interstitial Al"}, "method": {"name": "HSE06 supercell at one k-point, with the atoms held where r²SCAN left them after a search in PBEsol, and corrected for its size", "program": "VASP 6.6.1, with our DFT code for the band gap and the permittivities, and pydefect 0.10.1 for the correction"}, "notes": ["The remaining notes are on the crystal's structure and ground state.", "The gap in r²SCAN is typically 20 to 30% too narrow, by our tests."], "caution": "Some of these results are doubtful; see the notes after them.", "values": {"host_band_gap_eV": 4.15, "stable_charges": [3, 2, 1, 0], "further_charges_may_be_stable": true, "transition_levels": [{"charges": "+3/+2", "above_valence_band_eV": 3.25, "below_conduction_band_eV": 0.9}, {"charges": "+2/+1", "above_valence_band_eV": 3.61, "below_conduction_band_eV": 0.54}, {"charges": "+1/0", "above_valence_band_eV": 4.08, "below_conduction_band_eV": 0.07, "kind": "shallow donor"}]}, "structure": {"cell": {"a": 9.425}, "sites": [["Li", "48e", 0.1112, 0.1515, 0.3757], ["Al", "16c", 0.1154, 0.1154, 0.1154], ["N", "8a", 0, 0, 0], ["N", "24d", 0.217, 0, 0.25]], "relaxed_in": "r²SCAN", "starting_structure": "a measured one from the Crystallography Open Database"}, "ground_state": {"method": "r²SCAN", "program": "our DFT code", "energy_above_hull_meV_per_atom": 0, "magnetic_order": "none"}, "notes_on_the_results": {"notes": ["Charges from +3 to +1 were calculated, in a supercell of 96 atoms whose images lie 9.4 Å apart. There, at one mean-value k-point, away from Γ, VASP relaxed 17 defect structures with PBEsol, and then, with r²SCAN, the best at each charge that the defect held. A relaxation stops, often at its first step in the second functional, once it is predicted to gain under 4 meV more in the first or 8 meV in the second, and that gain is counted. One that runs out of steps may have up to 50 meV left. The size correction (after Kumagai and Oba) uses a static permittivity of 9.0.", "VASP then ran HSE06 on three of the defect's structures and on the perfect cell, with the atoms held. Those are the states that were stable in r²SCAN or might become so, and the hybrid hasn't tested any other charge. The valence-band top is the perfect cell's highest level, moved by r²SCAN's step from its k-point to the true top, and the gap of 4.1 eV is HSE06's by our DFT code.", "As the Fermi level rises through the gap, the defect's charge goes from +3 to +2, then +1, then 0. (+3/+2) lies 3.25 eV above the valence-band top and 0.90 eV below the conduction-band bottom. (+2/+1) lies 3.61 eV above the valence-band top and 0.54 eV below the conduction-band bottom. (+1/0) is shallow: no supercell had that charge, and a hydrogen-like model with a calculated band mass of 0.43 free-electron masses binds it by roughly 0.072 eV. No negative state was found to be stable in the gap.", "At a charge of +3, it has 4 N at 1.88 to 1.94 Å, and one Li atom has moved 2.3 Å away from it. At a charge of +2, with one unpaired electron and 37% of the atoms' spin on one Al, one Li and one N, it has 4 N at 1.94 to 2.04 Å and 1 Li at 2.32 Å, and one Li atom has moved 2.2 Å away from it. At a charge of +1, it has 4 N at 1.98 to 2.15 Å and 3 Li at 2.29 to 2.40 Å, and one Li atom has moved 2.2 Å away from it.", "No run was made at a charge of 0, so a deeper state there isn't ruled out. No run was made at a negative charge, since the search stops where PBEsol shows no level of the defect's own for more electrons, so such a state isn't ruled out. No search was made for a distortion that traps its electron on the host's atoms, and one so light is taken to stay free. At charges of +3 and +1, seven of the structures began with this Al exchanged with a nearby Li. Low-lying results were relaxed at neighbouring charges too. The promising ones were relaxed with r²SCAN too, and were to count only where they lay over 0.05 eV below the best other structure. In VASP's runs with r²SCAN, those led to a lower structure than the rest of the search did, by 2.31 eV at +3. At +3 this Al has taken the place of one Li, and lies 0.07 Å from that site. So the defect is there really Al on Li's site, with an interstitial Li 2.35 Å away. At +3 that Li has 5 Li at 1.96 to 2.31 Å, 4 N at 2.11 to 2.39 Å and 3 Al at 2.23 to 2.35 Å. No barrier between the forms was calculated, so a higher one may persist, with other levels. Once this Al has the site of one Li, and that atom lies about 3.2 Å away or more, the two are taken as separate defects, and aren't counted here. In PBEsol such a pair lies below the structure that is counted, by about 0.2 eV at +3, with the Li 3.8 Å away. So there, and perhaps at other charges, the defect is only metastable. Once it has parted, its energies, levels and stable charges would be those two defects', and not these.", "Each charge's spin was chosen at a k-point that splits degenerate levels, and in PBEsol unless another came close there, so a higher one may be the true one. Only its likeliest places were calculated, so a lower one may have been missed. At a charge of +2 and +1 it has pushed one Li so far that it may have taken that atom's site, and left that atom as the interstitial. The two may then cost less apart. Only the nearest neighbours are listed, so longer bonds may be left out.", "A shallow level's depth isn't the hybrid's own, since the model takes its mass and permittivity from the study in r²SCAN. HSE06 often makes so wide a gap too narrow, by a few tenths of an eV or, in the widest, by over 2 eV, so levels may lie further from one edge or both than is given, and one just inside the true gap may be missed."], "on_the_method": {"known_error": "This sort of defect wasn't checked systematically, but donors' levels deeper than 0.1 eV were 0.3 eV from measured ones on average, and anion vacancies' 0.5 eV."}}, "run_times": {"this_property": ["Our DFT code, r²SCAN single point (48 atoms, 3×3×3 k-mesh): 11 s on 4 vCPUs (Intel Xeon Platinum 8488C).", "Our DFT code, HSE06 single point with band energies (48 atoms, 3×3×3 k-mesh, bands at 2 k-points): 88 s on 16 vCPUs (Intel Xeon).", "Our DFT code, r²SCAN single point with band energies (48 atoms, 4×4×4 k-mesh, bands at 4 k-points): 7 s on 16 vCPUs (Intel Xeon).", "Our DFT code, r²SCAN DFPT Γ-point phonons, permittivity and Born charges with their ground state (48 atoms, 3×3×3 k-mesh, further k-points of its own for the field's response): 2.5 min on 4 vCPUs (Intel Xeon 6975P-C).", "pydefect, finite-size charge corrections, 24 runs: 1 to 4 s each on 4 vCPUs, summing to 50 s.", "Its runs, timed or not, include those on the perfect crystal, and the semilocal search for the defect's structures."]}}